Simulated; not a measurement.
{"material": "amorphous B₅₅Ca₄₅ oxide", "nominal_atomic_percent": {"B": 24.18, "Ca": 19.78, "O": 56.04}, "how_its_cells_were_made": "The learned potential PET-MAD-S 1.6 cooled 6 melts of about 99 atoms (starting temperature 2300 to 3000 K) at 64 to 83 K/ps, with its pressure corrected to DFT's, to 45% of their starting temperature, and then to 300 K in a few ps. VASP, in r²SCAN+rVV10 without spin, then relaxed each glass's atoms and volume at 0 K. Springs kept the hot anions from pairing. So fast a quench leaves more disorder than a real glass has, and the composition may really crystallise or unmix.", "cell": "Number 4 of 6. One cell's values scatter about the glass's.", "atoms_in_the_cell": {"B": 24, "Ca": 20, "O": 56}, "structure": {"method": "A learned potential's quench, last relaxed in r²SCAN+rVV10 by our DFT code.", "cubic_cell_side_angstrom": 10.659, "positions_angstrom": {"B": [[6.94, 7.8, 4.97], [5.76, 4.43, 2.0], [2.52, 0.39, 10.65], [7.21, 3.14, 0.63], [9.96, 2.97, 3.97], [3.37, 6.03, 3.14], [6.3, 10.44, 2.97], [1.98, 9.96, 7.1], [7.82, 9.04, 0.14], [0.61, 6.1, 8.08], [3.38, 3.65, 3.73], [0.39, 6.62, 10.54], [5.99, 4.91, 8.13], [8.43, 9.68, 3.96], [5.82, 2.99, 6.87], [6.8, 0.88, 9.97], [1.55, 2.63, 10.32], [9.97, 6.33, 3.76], [8.52, 10.51, 8.64], [4.49, 6.45, 0.95], [8.94, 2.31, 6.23], [4.28, 9.2, 6.93], [0.95, 7.49, 2.18], [1.46, 9.91, 2.65]], "Ca": [[3.72, 1.14, 5.03], [5.28, 5.57, 5.25], [6.94, 7.47, 8.21], [1.39, 1.84, 2.44], [1.58, 5.22, 5.18], [7.16, 2.57, 4.09], [3.33, 6.91, 8.44], [0.47, 1.29, 7.99], [6.64, 10.56, 6.59], [7.89, 6.51, 1.18], [4.58, 1.26, 1.59], [5.07, 9.29, 10.49], [0.31, 9.24, 9.87], [9.78, 8.58, 6.08], [9.16, 4.05, 9.32], [3.85, 1.84, 8.55], [10.13, 4.36, 1.81], [3.99, 8.7, 3.64], [8.58, 5.15, 6.29], [9.19, 0.48, 1.26]], "O": [[5.48, 3.58, 8.12], [5.17, 5.9, 7.66], [10.21, 6.48, 5.07], [9.06, 8.79, 0.6], [2.57, 1.82, 0.34], [7.62, 9.07, 4.98], [7.28, 10.33, 0.17], [3.49, 3.82, 5.06], [6.99, 8.01, 10.41], [3.05, 4.72, 2.85], [5.91, 4.46, 3.31], [5.78, 0.83, 3.69], [6.0, 3.18, 1.33], [1.76, 2.93, 9.03], [0.46, 2.9, 0.42], [1.87, 0.12, 9.51], [0.96, 6.86, 9.29], [0.53, 3.51, 3.82], [3.26, 10.23, 0.72], [9.6, 0.27, 9.35], [3.76, 6.83, 2.08], [0.47, 6.38, 2.85], [6.58, 3.73, 6.01], [5.16, 8.94, 7.94], [9.73, 9.58, 4.05], [8.45, 9.35, 7.9], [3.45, 2.44, 3.13], [8.29, 1.23, 5.83], [7.34, 0.62, 8.65], [4.28, 7.06, 10.45], [8.86, 5.89, 3.16], [5.97, 7.5, 4.12], [5.4, 0.98, 10.04], [5.5, 9.72, 2.18], [7.59, 2.03, 10.6], [9.98, 5.77, 7.92], [10.03, 5.81, 0.12], [4.61, 9.69, 5.72], [9.34, 2.33, 2.93], [1.5, 8.51, 2.87], [0.67, 10.48, 1.69], [1.67, 5.89, 7.29], [5.51, 5.5, 1.13], [2.43, 0.59, 6.87], [2.31, 10.61, 3.46], [7.34, 6.98, 5.99], [5.27, 1.77, 6.64], [7.28, 5.15, 8.49], [2.92, 8.91, 7.22], [8.06, 4.19, 0.75], [7.72, 10.32, 2.96], [0.99, 7.49, 0.81], [9.24, 3.27, 5.14], [0.68, 9.66, 7.3], [3.28, 6.57, 4.37], [9.4, 2.75, 7.42]]}}, "density": {"method": "The volume that VASP's r²SCAN+rVV10 gave after the learned potential's quench.", "known_error": "It was 4% from the measured density (root mean square) in 45 oxide glasses and dense films.", "g_per_cm3": 2.68}, "thermal_conductivity": {"method": "Calculated by the harmonic theory of Allen and Feldman, in r²SCAN+rVV10 without spin, by our plane-wave PAW DFT code. That relaxed the cell's atoms again at its volume, to 0.003 eV/Å, and found its force constants by perturbation theory, at 500 eV and Γ. They were interpolated to 4×4×4 wavevectors, with the long-ranged forces of the Born charges. A mode's diffusivity sums its couplings to the others by the heat flux, and we gave that sum's delta function a Gaussian's standard deviation of 1.3 meV, which is four spacings of the lower half of the modes. The modes have Bose–Einstein statistics, and the structure is frozen at every temperature. Anharmonicity, the long free paths of sound waves, any electrons' heat and a film's interfaces are left out.", "known_error": "It usually reads low, and it failed its check on films. For about 55 bulk oxide glasses at room temperature, it gave a median 0.8 of the measured value, and 0.65 to 1.1 for eight in ten. About a quarter of those were measured as diffusivities, which we multiplied by our own heat capacities. For 19 oxide and nitride films the median was 0.8 too, but that range was 0.5 to 1.6, and it predicted the changes between one laboratory's films no better than assuming none. In–Zn and In–Ga–Zn oxides read 0.45 to 0.75, and no oxide of Hf or Zr could be checked. Other temperatures are nearly unchecked, and the cold values can be much lower still, as Si₃N₄'s was at 100 K.", "at_300_k_w_per_m_k": 0.72, "along_x_y_and_z_at_300_k_w_per_m_k": [0.702, 0.723, 0.733], "by_temperature_w_per_m_k": {"100 K": 0.434, "150 K": 0.569, "200 K": 0.643, "250 K": 0.689, "300 K": 0.72, "400 K": 0.76, "500 K": 0.787, "600 K": 0.805}}, "dielectric_response": {"method": "Perturbation theory in r²SCAN+rVV10 by our DFT code, on a shifted 2×2×2 mesh, with the ions' part from the harmonic modes at Γ. One soft mode can dominate that part in a cell.", "known_error": "These weren't themselves checked against measurements. In 356 oxide cells both constants were a median 2% above those of a method in VASP, whose static constant erred by about 25% against measured oxides. That one was 1.6 to 1.8 times too high for five of nine films with much La or Zr, and only 0.4 to 0.6 of the four highest measured constants, those of Nb₂O₅, SrTa₂O₆, LaLuO₃ and a bismuth borate.", "electronic_dielectric_constant": 2.71, "static_dielectric_constant": 8.43, "mean_born_charges_e": {"B": 2.09, "Ca": 2.36, "O": -1.74}}, "run_times": ["r²SCAN+rVV10 relaxation, perturbation theory with a field and Allen–Feldman sums in our DFT code (100 atoms): 439 s on 16 vCPUs (AMD EPYC)."]}